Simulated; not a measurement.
{"material": "amorphous SiO₂/largely crystalline HfO₂ with an oxide layer of 75% Be and 25% Sr", "family": "dipole layers between amorphous silica and largely crystalline hafnia", "design": {"dopant": "Be", "codopant": "Sr", "share": 25}, "added_cations_1e14_per_cm2": {"Be": 5.44, "Sr": 1.81}, "method": "Learned potentials made this structure. NEP89 quenched the two films, and PET-MAD relaxed them, and then, with every mass set to 25 u, melted the middle of the stack at 5000 K, held it at 3200 K for 4.5 ps, cooled it to 1400 K in 9 ps and then to 100 K, and relaxed it. r²SCAN at 500 eV (PAW, Γ point, dipole correction) then relaxed it for up to 12 steps, towards 0.12 eV/Å. Atoms tagged 0 stayed where the potentials put them, and those tagged 2 moved as one body. The undoped stacks' and crystalline oxides' values were calculated beforehand in the DFT code, with the same PAW files. A threshold shift is the vacuum step of a blank, which is the same stack with a layer of HfO₂, less this stack's.", "check_against_measurements": "This method missed its check: for six elements, differences between mean shifts were 0.32 V off, where 0.25 was allowed and predicting no change gives 0.44. That supports a large change's direction, and not its size. The other quantities are unchecked. No measured shift was compared for Be. Measured with Sr alone, in other stacks: the most negative of five caps of unknown dose (Kirsch et al., Applied Physics Letters, 2008), whose shifts were 0.25 to 0.6 V in size (Sivasubramani et al., VLSI Symposium 2007).", "limits": "There is no silicon channel, gate metal or fixed charge, and the layer was put at the interface by hand. The potentials have no explicit long-range electrostatics. PET-MAD's energies favour large dipoles more than r²SCAN's do, so it probably exaggerates differences between layers. The slab's free faces can set its gap. The melt's height is fixed by an assumed volume for each oxide, which the added thickness mostly repeats.", "note": "This is one small glass. Its step scatters from glass to glass by 0.6 to 1.2 V, depending on the layer, so only the mean of many is a prediction. A state's shares are as the DFT code divides it among the atoms, and another division would give other shares.", "zero_of_the_shifts": "The blank only adds HfO₂ to HfO₂, which should shift nothing, yet its vacuum step lies 0.26 ± 0.05 V from that of the stack with no layer, for an unknown cause. So the zero of these shifts is unsure by about that much, and those from the blank were mostly more negative than the measured ones.", "threshold_shift_of_all_cells_V": {"mean": -0.321, "standard_error": 0.072, "cells": 128, "mean_from_the_stack_with_no_layer": -0.056}, "r2SCAN": {"vacuum_step_hafnia_less_silica_eV": -2.028, "slab_gap_eV": 3.359, "highest_filled_state_shares": {"Si": 0.07, "O": 0.93, "Hf": 0.0, "Be": 0.0, "Sr": 0.0}, "lowest_empty_state_shares": {"Si": 0.0, "O": 0.4, "Hf": 0.6, "Be": 0.0, "Sr": 0.0}, "threshold_shift_V": -0.064, "largest_force_left_eV_per_angstrom": 0.1, "dopants": {"Be": {"effective_coordination_number": 3.34, "oxygen_bond_angstrom": 1.578, "share_of_its_oxygens_on_Si": 0.57, "share_of_its_oxygens_on_Hf": 0.5}, "Sr": {"effective_coordination_number": 6.22, "oxygen_bond_angstrom": 2.571, "share_of_its_oxygens_on_Si": 0.21, "share_of_its_oxygens_on_Hf": 0.86}}, "Si_O_Si_bridges": 40, "oxygens_on_one_Si": 16, "O_O_bonds": 0}, "structure_from_the_learned_potentials": {"cell_angstrom": [10.5, 10.5, 28.0], "elements": "Si O Si Si Si O O O O Si O O Si O O O O O Si O O Si O O Si Si O Si O Si O O O O Si O O Si O Si O O O Si Si O Si Si Si O Si O O O Si O O O O O O O O Si O O O O O Si O O O Hf Hf Hf Hf Hf Hf O Hf O Hf O O O O O Hf Hf O O O O Hf O O O Hf O O O O O Hf O O O O Hf Hf Hf Hf O O O O O O O O Hf O Hf O O O Hf O O O O Hf O O O O Hf O Hf O O Hf O O O O Be Sr O O O Be O O Be Be Be Be Sr", "tags": "1111011000111011111000110010011000100100011110010011110001100100001101111212212111112121222112222111121212112122121122111121122111221122222212221111111111111111", "positions_angstrom": [[0.32, 7.715, 11.645], [7.706, 0.247, 12.126], [7.842, 9.181, 12.069], [2.457, 7.557, 9.615], [8.864, 7.868, 6.505], [9.194, 1.441, 9.958], [1.662, 6.934, 10.882], [5.533, 2.681, 6.842], [7.373, 4.471, 6.202], [2.384, 2.802, 9.058], [0.546, 1.126, 14.158], [9.214, 3.987, 10.465], [5.196, 4.195, 11.857], [10.433, 10.126, 8.733], [3.296, 0.302, 12.159], [7.511, 8.522, 10.626], [9.824, 7.5, 10.301], [3.232, 1.804, 10.001], [8.321, 7.501, 9.617], [9.747, 3.645, 5.553], [7.304, 3.575, 8.646], [9.928, 2.061, 5.933], [2.411, 2.828, 13.565], [9.372, 8.65, 12.44], [4.35, 5.27, 8.962], [6.373, 3.944, 7.352], [3.153, 8.987, 10.19], [0.784, 9.171, 7.721], [3.167, 4.187, 8.843], [0.822, 2.578, 13.445], [0.276, 2.378, 11.961], [6.188, 0.344, 5.823], [8.029, 0.079, 7.669], [1.421, 7.861, 8.406], [10.133, 2.662, 10.53], [2.064, 2.247, 7.594], [4.922, 0.519, 8.176], [7.699, 4.179, 13.474], [10.311, 8.581, 6.584], [8.949, 4.845, 6.335], [3.718, 6.763, 9.041], [4.833, 6.908, 14.588], [7.12, 8.457, 13.423], [8.457, 4.608, 9.193], [4.208, 1.275, 11.156], [1.906, 10.106, 7.037], [2.13, 1.106, 6.461], [5.192, 9.836, 9.218], [5.07, 1.144, 6.676], [5.334, 5.141, 7.693], [2.816, 9.238, 11.8], [3.59, 8.22, 12.783], [5.276, 0.171, 10.607], [7.778, 5.975, 9.712], [7.746, 10.481, 6.063], [3.649, 1.097, 5.877], [9.071, 6.394, 5.83], [4.992, 4.87, 10.411], [4.959, 2.537, 11.852], [9.815, 1.931, 7.562], [0.899, 1.515, 5.462], [8.383, 2.777, 13.037], [9.45, 4.824, 7.892], [9.256, 0.728, 8.501], [8.181, 7.773, 7.99], [7.981, 8.925, 5.623], [4.208, 4.755, 13.029], [0.101, 3.721, 14.334], [8.751, 1.072, 5.346], [5.238, 6.674, 16.174], [5.681, 8.482, 8.768], [0.932, 3.027, 9.664], [1.637, 6.366, 18.999], [7.01, 9.12, 22.225], [0.599, 5.511, 14.932], [8.76, 6.536, 21.126], [5.258, 1.284, 21.124], [3.364, 5.401, 18.505], [5.258, 6.534, 21.127], [6.112, 5.316, 16.45], [6.906, 5.098, 18.479], [7.249, 0.989, 14.562], [6.713, 9.668, 15.335], [8.525, 2.109, 16.384], [1.757, 10.415, 22.595], [6.053, 2.471, 16.651], [0.013, 5.127, 20.647], [6.769, 3.629, 14.692], [0.009, 9.123, 22.226], [1.758, 6.534, 21.131], [0.005, 10.377, 20.642], [1.7, 0.925, 19.082], [0.336, 5.212, 16.907], [3.507, 10.372, 20.64], [0.009, 3.871, 22.228], [7.01, 2.397, 20.836], [1.756, 2.721, 22.651], [5.651, 6.704, 19.014], [8.991, 7.536, 14.117], [4.105, 3.432, 15.563], [8.944, 1.085, 19.038], [8.76, 7.972, 22.653], [1.44, 8.831, 18.185], [5.258, 10.413, 22.596], [6.699, 8.555, 18.563], [0.01, 7.653, 20.836], [6.346, 7.863, 16.559], [10.168, 7.248, 15.76], [8.757, 10.413, 22.6], [4.147, 2.538, 17.545], [8.76, 1.285, 21.125], [3.509, 9.12, 22.224], [10.431, 6.979, 17.894], [1.758, 7.974, 22.654], [9.129, 8.682, 18.288], [4.853, 9.601, 14.718], [7.011, 10.37, 20.64], [3.508, 7.647, 20.838], [3.458, 0.693, 17.033], [8.659, 6.276, 18.8], [3.851, 6.608, 16.981], [7.195, 1.678, 18.186], [0.008, 2.405, 20.833], [9.519, 0.734, 15.355], [5.298, 1.475, 18.978], [7.01, 7.647, 20.837], [8.756, 5.163, 22.597], [3.1, 9.979, 18.554], [6.996, 10.261, 17.274], [0.202, 0.603, 16.849], [5.259, 2.721, 22.65], [3.505, 5.12, 20.644], [10.42, 10.177, 18.568], [7.985, 3.504, 18.513], [7.006, 5.121, 20.642], [3.508, 2.398, 20.837], [5.257, 5.162, 22.6], [3.507, 3.869, 22.227], [8.76, 2.722, 22.653], [1.756, 1.286, 21.122], [5.05, 4.162, 18.559], [5.259, 7.972, 22.651], [7.009, 3.869, 22.225], [1.758, 5.164, 22.607], [6.7, 4.595, 12.262], [2.546, 3.696, 17.983], [8.476, 5.55, 13.983], [5.649, 3.87, 15.729], [3.053, 0.76, 14.663], [0.198, 6.803, 13.105], [8.777, 9.368, 15.172], [1.213, 9.117, 11.964], [3.754, 6.027, 13.807], [2.514, 5.455, 14.564], [4.924, 9.18, 18.715], [7.206, 2.327, 15.495], [3.277, 3.947, 14.252], [4.565, 8.341, 13.927], [7.678, 1.419, 13.05], [0.013, 3.181, 18.23]]}, "structure_after_r2SCAN": {"cell_angstrom": [10.5, 10.5, 28.0], "elements": "Si O Si Si Si O O O O Si O O Si O O O O O Si O O Si O O Si Si O Si O Si O O O O Si O O Si O Si O O O Si Si O Si Si Si O Si O O O Si O O O O O O O O Si O O O O O Si O O O Hf Hf Hf Hf Hf Hf O Hf O Hf O O O O O Hf Hf O O O O Hf O O O Hf O O O O O Hf O O O O Hf Hf Hf Hf O O O O O O O O Hf O Hf O O O Hf O O O O Hf O O O O Hf O Hf O O Hf O O O O Be Sr O O O Be O O Be Be Be Be Sr", "tags": "1111011000111011111000110010011000100100011110010011110001100100001101111212212111112121222112222111121212112122121122111121122111221122222212221111111111111111", "positions_angstrom": [[0.283, 7.704, 11.599], [7.602, 0.191, 12.078], [7.773, 9.133, 12.029], [2.449, 7.541, 9.595], [8.864, 7.868, 6.505], [9.195, 1.444, 9.963], [1.643, 6.932, 10.861], [5.533, 2.681, 6.842], [7.373, 4.471, 6.202], [2.384, 2.802, 9.058], [0.345, 0.882, 13.946], [9.21, 4.001, 10.46], [5.163, 4.148, 11.841], [10.433, 10.126, 8.733], [3.238, 0.296, 12.106], [7.459, 8.477, 10.592], [9.798, 7.488, 10.265], [3.234, 1.805, 9.994], [8.294, 7.48, 9.595], [9.747, 3.645, 5.553], [7.304, 3.575, 8.646], [9.928, 2.061, 5.933], [2.344, 2.526, 13.71], [9.312, 8.651, 12.408], [4.35, 5.27, 8.962], [6.373, 3.944, 7.352], [3.112, 9.001, 10.12], [0.784, 9.171, 7.721], [3.167, 4.187, 8.843], [0.756, 2.389, 13.463], [0.283, 2.477, 11.955], [6.188, 0.344, 5.823], [8.029, 0.079, 7.669], [1.421, 7.861, 8.406], [10.129, 2.677, 10.516], [2.064, 2.247, 7.594], [4.922, 0.519, 8.176], [7.668, 4.095, 13.455], [10.311, 8.581, 6.584], [8.949, 4.845, 6.335], [3.718, 6.763, 9.041], [4.665, 6.762, 14.474], [7.048, 8.362, 13.359], [8.453, 4.606, 9.183], [4.201, 1.245, 11.137], [1.906, 10.106, 7.037], [2.13, 1.106, 6.461], [5.173, 9.808, 9.186], [5.07, 1.144, 6.676], [5.334, 5.141, 7.693], [2.751, 9.251, 11.707], [3.484, 8.229, 12.701], [5.241, 0.115, 10.593], [7.75, 5.96, 9.701], [7.746, 10.481, 6.063], [3.649, 1.097, 5.877], [9.071, 6.394, 5.83], [4.997, 4.856, 10.408], [5.01, 2.482, 11.814], [9.815, 1.931, 7.562], [0.899, 1.515, 5.462], [8.305, 2.686, 12.982], [9.45, 4.824, 7.892], [9.256, 0.728, 8.501], [8.181, 7.773, 7.99], [7.981, 8.925, 5.623], [4.068, 4.605, 12.959], [0.021, 3.422, 14.476], [8.751, 1.072, 5.346], [5.086, 6.582, 16.065], [5.654, 8.461, 8.711], [0.928, 3.03, 9.652], [1.47, 6.258, 18.862], [6.817, 8.997, 22.093], [0.362, 5.332, 14.839], [8.567, 6.413, 20.994], [5.065, 1.161, 20.991], [3.214, 5.299, 18.372], [5.065, 6.41, 20.995], [5.991, 5.251, 16.359], [6.744, 4.99, 18.372], [7.106, 0.916, 14.495], [6.577, 9.587, 15.276], [8.38, 2.0, 16.336], [1.564, 10.292, 22.462], [5.914, 2.369, 16.559], [-0.18, 5.004, 20.514], [6.729, 3.568, 14.669], [-0.184, 8.999, 22.094], [1.565, 6.411, 20.998], [-0.187, 10.253, 20.509], [1.525, 0.833, 18.945], [0.053, 5.109, 16.808], [3.314, 10.248, 20.507], [-0.184, 3.747, 22.095], [6.817, 2.274, 20.703], [1.564, 2.598, 22.519], [5.433, 6.565, 18.9], [8.932, 7.496, 14.049], [4.035, 3.474, 15.522], [8.773, 0.956, 18.908], [8.567, 7.848, 22.521], [1.314, 8.746, 18.045], [5.065, 10.289, 22.464], [6.527, 8.437, 18.468], [-0.183, 7.53, 20.703], [6.187, 7.767, 16.456], [10.121, 7.199, 15.664], [8.564, 10.29, 22.468], [3.972, 2.456, 17.376], [8.567, 1.162, 20.993], [3.316, 8.997, 22.092], [10.277, 6.899, 17.781], [1.566, 7.851, 22.522], [9.007, 8.584, 18.148], [4.74, 9.436, 14.657], [6.818, 10.247, 20.508], [3.315, 7.523, 20.706], [3.287, 0.594, 16.877], [8.431, 6.218, 18.691], [3.69, 6.524, 16.852], [7.006, 1.569, 18.106], [-0.184, 2.281, 20.7], [9.341, 0.673, 15.212], [5.084, 1.348, 18.852], [6.817, 7.524, 20.704], [8.563, 5.039, 22.465], [2.954, 9.906, 18.424], [6.827, 10.144, 17.218], [0.072, 0.503, 16.677], [5.066, 2.597, 22.518], [3.312, 4.996, 20.512], [10.274, 10.095, 18.414], [7.808, 3.394, 18.432], [6.814, 4.998, 20.51], [3.315, 2.274, 20.704], [5.064, 5.039, 22.468], [3.315, 3.746, 22.095], [8.568, 2.598, 22.521], [1.563, 1.163, 20.99], [4.872, 4.044, 18.432], [5.066, 7.848, 22.518], [6.816, 3.745, 22.093], [1.566, 5.04, 22.474], [6.642, 4.609, 12.308], [2.372, 3.614, 17.82], [8.578, 5.39, 13.984], [5.565, 3.816, 15.661], [2.663, 0.218, 14.607], [0.122, 6.78, 13.027], [8.648, 9.294, 15.127], [1.147, 9.131, 11.894], [3.574, 5.822, 13.775], [2.294, 5.258, 14.453], [4.752, 9.05, 18.613], [7.084, 2.238, 15.449], [3.148, 3.759, 14.236], [4.477, 8.2, 13.816], [7.534, 1.362, 12.988], [-0.172, 3.038, 18.041]]}, "run_times": ["melt and quench of 2 cells with the learned potential PET-MAD, 64 runs (160 atoms): 2,404 to 5,234 s each on 4 vCPUs (AMD EPYC, Intel Xeon).", "r²SCAN relaxation, 128 runs (160 atoms): 104 to 851 s each on 16 vCPUs (AMD EPYC, Intel Xeon).", "HSE06 single point, 4 runs (160 atoms): 372 to 573 s each on 16 vCPUs (AMD EPYC, Intel Xeon)."]}